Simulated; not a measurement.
{"subject": "Segregation of Al to the coincidence interface of Rh(111) with Si-terminated 3C-SiC(111)", "series": ["Guests at the coincidence interface of Rh(111) with Si-terminated 3C-SiC(111), in which the guest changes", "Al at the interfaces of Rh (fcc), in which the other material or the faces that meet changes"], "method": "Plane-wave PAW r²SCAN, at a cutoff of 450 eV, with no spin–orbit coupling, zero-point energy or entropy. The periodic cell has 156 sites and one guest for every 0.75 nm² of the interface, 9.3 Å from its images. Its size is fixed, and its second interface, whose atoms are held, is 15.2 Å away across the Rh. The learned potential PET-MAD proposed forms at the interface from 19 starts. r²SCAN relaxed 4 of those forms, mostly the likeliest to be lowest. The perfect crystal, in a cell of 108 sites, was searched likewise. The starts had the guest both on sites and in holes, and an atom that it replaces goes to the perfect crystal. A guest beside a vacancy wasn't tried, and a large one may lie lower there. Nor was it tried on the sites of the SiC or inside that, where it may lie lower. Relaxations ran to 0.015 eV/Å, looser than the program's default, on 6 k-points with a Gaussian smearing of 0.25 eV. Each energy is a single point on 33 k-points, at a smearing of 0.15 eV, with a search for lower electronic states, extrapolated to no smearing. In those the program solves a few k-points and interpolates to the rest, which isn't its default, and the search's trials take a coarser mesh. The other cells' meshes are about as dense. The other methods are such single points on r²SCAN's lowest structures, scaled to their own volume of Rh: PBEsol (390 eV, lengths × 0.9943) and RPBE (390 eV, lengths × 1.0142). Neighbours are an element's atoms up to 1.25 times as far as its nearest. A segregation energy is a form's energy less that of the guest's lowest form in the perfect crystal, so a negative one means that the interface binds it. Whether the guest would dissolve or precipitate isn't tested.", "known_errors": "In our tests on 6 cases at interfaces, twice the area moved the lowest segregation energy by 0.04 eV on average (8% of the mean size, and at most 0.11 eV), and the change in the work of separation by 0.07 eV on average (8% of the mean size, and at most 0.18 eV). Harder searches on other potentials found a form over 0.05 eV lower, in the bulk or at the interface, in none of 20 random cases, and on the faces in 4 of 20. None of those tests had a compound wire or SiO2. ", "lab_check": "Too few measurements could be compared to pass or fail our segregation energies at interfaces. Against the only one, a loosely measured enthalpy at Al's interface with Al₂O₃, r²SCAN bound the guest too weakly, by 57% of the measured size.", "clean_interface": {"method": "r²SCAN", "surface_cells_of_wire_and_partner": [4, 3], "angle_between_their_shortest_lattice_vectors_deg": 30.0, "wire_strain_percent": 0, "partner_principal_strains_percent": [0.7, 0.7], "wire_thickness_A": 15.2, "partner_thickness_A": 10.2, "wire_atoms_in_a_full_layer": 12, "wire_atoms_added_at_the_interface": 0, "wires_outer_layers": [{"atoms": 12, "spacing_from_the_partners_first_layer_A": 2.18}], "pairs_across_the_interface": {"Rh-C": {"shortest_A": 2.6, "within_2.62_A": {"pairs_per_nm2": 4.0, "mean_A": 2.6}}, "Rh-Si": {"shortest_A": 2.37, "within_3.04_A": {"pairs_per_nm2": 24.0, "mean_A": 2.56}}}, "work_of_separation_J_m2": 4.39, "work_of_parting_one_layer_within_the_wire_J_m2": 3.78, "found_by": "learned potentials' searches over translations and the number of the wire's atoms, with the lowest forms relaxed in r²SCAN. The orientation and termination were chosen, and the interface was kept sharp."}, "in_the_perfect_crystal": [{"form": "in place of Rh", "r²SCAN": {"site_without_the_guest": {"neighbours": "12 Rh at a mean 2.69 Å", "Voronoi_volume_A3": 13.7}, "guest_to_neighbours_A": {"Rh": [2.68, 2.68, 2.68, 2.68, 2.68, 2.68, 2.68, 2.68, 2.68, 2.68, 2.68, 2.68]}, "guest_Voronoi_volume_A3": 13.6, "largest_move_of_the_host_A": 0.01, "guest_Bader_charge_e": 2.13}}], "at_the_interface": [{"form": "in place of Rh, 3.3 Å from the plane", "such_places_per_nm2": 11.99, "r²SCAN": {"site_without_the_guest": {"neighbours": "12 Rh at a mean 2.69 Å", "Voronoi_volume_A3": 13.8}, "guest_to_neighbours_A": {"Rh": [2.62, 2.63, 2.65, 2.65, 2.68, 2.68, 2.7, 2.7, 2.7, 2.71, 2.71, 2.74]}, "guest_Voronoi_volume_A3": 13.6, "largest_move_of_the_host_A": 0.04, "guest_Bader_charge_e": 2.11, "segregation_energy_eV": -0.07}}, {"form": "in place of Rh, 3.3 Å from the plane (the tightest site)", "such_places_per_nm2": 4.0, "r²SCAN": {"site_without_the_guest": {"neighbours": "12 Rh at a mean 2.68 Å", "Voronoi_volume_A3": 13.6}, "guest_to_neighbours_A": {"Rh": [2.66, 2.66, 2.66, 2.66, 2.66, 2.67, 2.67, 2.67, 2.67, 2.69, 2.69, 2.69]}, "guest_Voronoi_volume_A3": 13.5, "largest_move_of_the_host_A": 0.02, "guest_Bader_charge_e": 2.12, "segregation_energy_eV": -0.04}}, {"form": "in place of Rh, 1.0 Å from the plane", "such_places_per_nm2": 4.0, "r²SCAN": {"site_without_the_guest": {"neighbours": "1 C at a mean 2.60 Å, 9 Rh at a mean 2.72 Å and 3 Si at a mean 2.76 Å", "Voronoi_volume_A3": 14.1}, "guest_to_neighbours_A": {"Rh": [2.59, 2.59, 2.59, 2.62, 2.62, 2.62, 2.71, 2.71, 2.72], "C": [2.9], "Si": [2.98, 2.98, 2.98]}, "guest_Voronoi_volume_A3": 14.0, "largest_move_of_the_host_A": 0.09, "guest_Bader_charge_e": 2.08, "segregation_energy_eV": 0.01}}, {"form": "in place of Rh, 1.1 Å from the plane (the roomiest site)", "such_places_per_nm2": 11.99, "r²SCAN": {"site_without_the_guest": {"neighbours": "1 Si at a mean 2.37 Å and 9 Rh at a mean 2.68 Å", "Voronoi_volume_A3": 14.1}, "guest_to_neighbours_A": {"Rh": [2.51, 2.54, 2.54, 2.56, 2.64, 2.65, 2.67, 2.75, 2.77], "Si": [2.74, 3.32, 3.34], "C": [3.46, 3.47, 3.93, 4.17]}, "guest_Voronoi_volume_A3": 14.2, "largest_move_of_the_host_A": 0.38, "guest_Bader_charge_e": 2.02, "segregation_energy_eV": 0.51}}], "lowest_form": {"segregation_energy_eV": {"r²SCAN": -0.07, "PBEsol": -0.08, "RPBE": -0.07}, "agreement": "The methods agree on the sign. In r²SCAN, PBEsol and RPBE the interface binds the guest. They span 0.01 eV, or 12% of the largest."}, "cohesion": {"method": "The cell is parted between its two materials by 13 Å of vacuum, with a dipole correction, and relaxed. The change in the work of separation is the guest's energy on the faces less that in its lowest form at the interface (Rice and Wang's measure), so a positive one strengthens it and a negative one embrittles it. This is ideal brittle parting, with no plasticity, and it matters only as far as the guest gathers there. r²SCAN relaxed 3 of the potential's forms on the faces. The two materials stay joined at the cell's second interface.", "lab_check": "This sort missed its lab check, of the sign of a guest's effect on adhesion. With the guest in the lowest form that counted on either face, r²SCAN (in some cases r²SCAN+rVV10) had the right sign in 12 of 13 cases where it lowers a measured adhesion, and in 6 of 11 where it raises one (3 of 11 before we found values on oxides' faces unsound, and stopped counting them). With the guest kept on the wire's face those were 9 of 13 and 9 of 11. Most of the measurements are loose, and a bare face can be far more reactive than a real one.", "doubts": ["Some of these results are doubtful; see the notes after them."], "with_the_guest_on_the_face_of_the_wire": {"form": "in place of Rh, 2.1 Å beneath the outermost plane of the face of Rh", "r²SCAN": {"site_without_the_guest": {"neighbours": "12 Rh at a mean 2.68 Å", "Voronoi_volume_A3": 13.5}, "guest_to_neighbours_A": {"Rh": [2.61, 2.61, 2.61, 2.66, 2.67, 2.67, 2.67, 2.67, 2.67, 2.69, 2.69, 2.7]}, "guest_Voronoi_volume_A3": 13.3, "largest_move_of_the_host_A": 0.04, "guest_Bader_charge_e": 2.19, "change_in_work_function_eV": -0.04, "segregation_energy_eV": -0.29}, "change_in_work_of_separation_eV_per_guest": {"r²SCAN": -0.22, "PBEsol": -0.18, "RPBE": -0.2}, "at_this_coverage": {"r²SCAN": {"J_m2": -0.05, "percent_of_the_clean_work": -1.1}}, "agreement": "The methods agree on the sign. In r²SCAN, PBEsol and RPBE it lowers the work of separation of the interface. They span 0.04 eV, or 18% of the largest."}, "with_the_guest_on_the_face_of_the_other_material": {"form": "added, 1.7 Å beyond the outermost plane of the face of SiC", "r²SCAN": {"guest_to_neighbours_A": {"C": [2.39], "Si": [2.44, 2.44, 2.44]}, "largest_move_of_the_host_A": 0.1, "guest_Bader_charge_e": 1.32, "change_in_work_function_eV": -0.43}, "at_this_coverage": {"r²SCAN": {"J_m2": 0.18, "percent_of_the_clean_work": 4.0}}}, "notes_on_the_results": {"doubts": ["In r²SCAN, PBEsol and RPBE, on the faces, the cell without the guest is magnetic, and the guest can change its moments.", "The clean Rh parts more easily within itself, so this isn't where the joint would break, and its own atoms may also gain by staying on the other face."]}}, "structure": {"about": "The lowest form at the interface, relaxed in r²SCAN, in Å, from the guest outwards. The interface is normal to z.", "cell": [[8.062, 4.654, 0.0], [-8.062, 4.654, 0.0], [0.0, 0.0, 25.422]], "atoms": "Al 0.00 0.00 0.00; Rh -0.02 1.50 2.14; Rh 2.63 -0.03 -0.02; Rh 1.29 -2.31 -0.03; Rh 1.31 2.31 -0.06; Rh -1.37 -0.80 2.16; Rh 1.31 0.76 -2.22; Rh -1.37 -2.32 -0.06; Rh -1.38 2.32 -0.03; Rh -1.38 0.76 -2.20; Rh -2.71 -0.03 -0.02; Rh -0.04 -1.55 -2.22; Rh 1.32 -0.80 2.27; Rh 2.65 1.55 2.14; Rh -0.02 -3.09 2.14; Rh -2.70 1.55 2.14; Rh 2.64 -1.57 -2.22; Rh -0.04 3.09 -2.22; Rh -2.73 -1.57 -2.22; Si 0.38 0.81 4.36; Rh 3.99 -0.80 2.14; Rh 1.29 3.86 2.14; Rh 3.99 2.33 -0.02; Rh 3.99 0.77 -2.20; Rh -0.04 4.63 -0.02; Rh 4.00 -2.34 -0.06; Rh 2.65 3.10 -2.22; Rh 1.31 -3.89 -2.20; Rh 1.31 -0.79 -4.41; Rh -0.04 1.54 -4.41; Rh -4.06 0.77 -2.22; Rh -1.38 -0.78 -4.41; Rh -4.06 -0.80 2.32; Si -2.24 -0.78 4.36; Si 0.38 -2.38 4.36; C 1.30 -0.78 4.91; C -1.39 0.77 5.06; Rh 5.36 -0.01 -0.02; Rh -5.38 -0.01 -0.02; Rh 2.66 1.54 -4.42; Rh -0.04 -3.12 -4.42; Rh -2.73 1.54 -4.42; Si 3.14 -0.78 4.35; Si -2.31 2.27 4.36; C 1.30 2.32 5.05; C -1.39 -2.33 5.05; Si 3.06 2.27 4.36; Si 0.46 3.87 4.36; Rh 5.35 1.52 2.14; Rh 5.33 -1.55 -2.22; Rh -5.39 1.52 2.14; Rh 3.99 -0.78 -4.41; Rh 1.31 3.86 -4.41; Rh 2.65 -3.11 -4.41; Rh -4.07 -0.78 -4.41; C -4.08 -0.78 4.90; C 3.98 0.77 5.05; C 1.30 -3.89 5.05; Rh -0.04 -0.01 -6.61; Si -5.00 0.82 4.36; C 3.98 -2.34 5.05; Si 1.30 -0.78 6.87; Rh 6.69 0.76 -2.22; Rh 5.34 1.54 -4.41; Si -1.39 0.77 6.92; Rh 1.30 2.32 -6.59; Rh 6.69 -0.79 2.28; Rh -1.38 -2.34 -6.59; Rh 2.65 -0.01 -6.62; Rh 1.31 -2.34 -6.62; Rh -1.38 2.32 -6.62; Rh -2.72 -0.01 -6.62; Si 5.75 0.81 4.35; Si 1.30 2.32 6.92; Si -1.39 -2.34 6.92; C -0.48 -0.79 7.52; C 2.19 0.76 7.52; C -0.50 2.33 7.52; Si 3.99 0.77 6.92; Si -4.08 -0.79 6.87; Si 1.30 -3.89 6.92; Rh 6.68 -0.79 -4.41; Rh 3.99 -2.34 -6.58; Rh 3.99 2.31 -6.61; C 2.19 -2.33 7.52; C -3.19 0.76 7.52; C 6.67 -0.78 4.90; Si 3.99 -2.34 6.92; C -0.50 -3.90 7.52; C -3.19 -2.33 7.52; Rh 5.34 -0.01 -6.62; Rh -5.41 -0.01 -6.62; Rh 1.30 0.78 -8.78; Rh -0.05 -1.57 -8.78; Rh -1.38 0.76 -8.85; C 4.89 -0.79 7.52; Rh 2.66 -1.57 -8.78; Rh -0.03 3.09 -8.78; Rh -2.72 -1.57 -8.78; Si -0.48 -0.79 9.42; C -5.86 -0.78 7.52; Si 6.67 -0.79 6.87; Rh 2.64 3.08 -8.79; Si 2.19 0.76 9.42; Si -0.50 2.32 9.42; Rh -4.08 0.78 -8.78; Rh 3.99 0.76 -8.85; Rh 1.30 -3.89 -8.85; Si 2.19 -2.33 9.42; Si -3.18 0.76 9.42; C 0.40 0.78 10.03; Si -0.50 -3.90 9.41; Si -3.18 -2.33 9.41; C 0.40 -2.35 10.03; C -2.27 -0.79 10.03; Rh 5.32 -1.57 -8.78; Rh 8.03 -0.01 -6.61; C 3.11 -0.79 10.03; C -2.29 2.30 10.03; Si 4.89 -0.79 9.41; C 3.08 2.30 10.03; C 0.42 3.87 10.03; Rh 1.30 -0.79 -10.93; Rh 6.67 0.78 -8.79; Rh -0.05 1.52 -11.00; Si -5.86 -0.79 9.42; Rh -1.39 -0.78 -11.00; C -4.98 0.78 10.03; Rh 2.66 1.54 -11.00; Rh -0.03 -3.11 -11.00; Rh -2.71 1.54 -11.00; C 5.77 0.78 10.03; Rh -4.07 -0.79 -10.93; Rh 3.98 -0.78 -11.00; Rh 1.29 3.88 -11.00; Rh 2.64 -3.13 -11.00; Si 0.41 0.76 11.94; Si 0.41 -2.33 11.94; Si -2.29 -0.79 11.94; Rh 5.33 1.53 -11.00; Si 3.09 -0.79 11.94; Si -2.28 2.32 11.94; C 1.30 -0.79 12.43; Si 3.09 2.32 11.94; Si 0.40 3.86 11.94; C -1.38 0.76 12.56; Rh 6.68 -0.79 -10.93; C 1.30 2.31 12.58; C -1.38 -2.34 12.58; Si -4.96 0.76 11.94; C -4.07 -0.79 12.43; C 3.99 0.76 12.56; C 1.30 -3.89 12.56; Si 5.78 0.76 11.94; C 3.99 -2.34 12.58; C 6.68 -0.79 12.43"}, "run_times": ["relaxations with the learned potential PET-MAD, which propose the guest's sites, 3 runs (108 to 156 atoms): 85 to 155 s each on 16 vCPUs (AMD EPYC).", "r²SCAN relaxation, 9 runs (108 to 156 atoms): 100 to 448 s each on 8 vCPUs (AMD EPYC, Intel Xeon).", "r²SCAN single point, with a search for lower electronic states, in the DFT code, 2 runs (108 to 156 atoms): 33 to 193 s each on one H200.", "r²SCAN single point, with a search for lower electronic states, in the DFT code, 6 runs (108 to 156 atoms): 384 to 1,013 s each on 16 vCPUs (AMD EPYC).", "PBEsol stresses of the perfect crystal, for its lattice, in the DFT code (1 atoms): 6 s on 16 vCPUs (AMD EPYC).", "PBEsol single point, with a search for lower electronic states, in the DFT code, 2 runs (108 to 156 atoms): 114 to 343 s each on 16 vCPUs (AMD EPYC).", "PBEsol single point, with a search for lower electronic states, in the DFT code, 3 runs (108 to 156 atoms): 22 to 37 s each on one H200.", "RPBE stresses of the perfect crystal, for its lattice, in the DFT code (1 atoms): 5 s on 16 vCPUs (AMD EPYC).", "RPBE single point, with a search for lower electronic states, in the DFT code, 2 runs (108 to 156 atoms): 142 to 379 s each on 16 vCPUs (AMD EPYC).", "RPBE single point, with a search for lower electronic states, in the DFT code, 3 runs (108 to 156 atoms): 19 to 42 s each on one H200.", "r²SCAN relaxation, 3 runs (156 atoms): 26 to 37 s each on one H200.", "r²SCAN relaxation, 2 runs (156 to 157 atoms): 1,010 to 2,824 s each on 16 vCPUs (AMD EPYC, Intel Xeon).", "r²SCAN single point, with a search for lower electronic states, in the DFT code, 3 runs (156 to 157 atoms): 747 to 1,461 s each on 32 vCPUs (AMD EPYC, Intel Xeon).", "PBEsol single point, with a search for lower electronic states, in the DFT code, 2 runs (156 to 157 atoms): 973 to 1,812 s each on 32 vCPUs (AMD EPYC, AMD EPYC 9755).", "RPBE single point, with a search for lower electronic states, in the DFT code, 2 runs (156 to 157 atoms): 991 to 1,556 s each on 32 vCPUs (AMD EPYC 9755, Intel Xeon)."]}